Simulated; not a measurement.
{"series": "A free film of β (C2/m) Ga2O3 with (001) faces, 6 layers of cations thick, bare", "what_changes": "the strain", "about": "These values are gathered from the members' own records, and the series may have further members that aren't given here. A pair of members is compared in the methods that have both. The methods disagree on it if two put it in opposite orders, each by more than any stated margin, and it's otherwise too close to tell if one is within that margin. Signs are counted likewise. A percentage is null where the mean size is within the margin. Agreement between methods doesn't show that they're right.", "quantities": [{"quantity": "the mean surface energy of its two faces, in J/m²", "methods_and_checks": ["Single points, in VASP unless another code is named, on r²SCAN+rVV10 structures that the learned potential PET-MAD searched, at 0 K with static nuclei. One-shot HSE06 is HSE06's energy and levels on r²SCAN+rVV10's orbitals, without self-consistency. r²SCAN+rVV10's bare surface energies, as means over Wulff shapes, against 17 measured on oxides, nearly all by calorimetry on powders: 28% off on average (our mark is 25%), and 7 are too large in size; the changes between them are 79% off (mark 50%), and 37 of 49 go the right way. This missed our marks. The measurements disagree too: monoclinic ZrO2 has 3.45 J/m² by its heat of solution (Radha et al., 2009), and 1.93 by that of adsorbing water (Drazin and Castro, 2015). r²SCAN+rVV10's shifts of the outer atoms, against 18 from diffraction on TiO2, Al2O3, MgO and ZnO: 64% off on average (our mark is 40%), and 12 are too large in size; 16 of 18 have the right sign. This missed our marks. A search with twice the effort, from another seed, found a lower form, by over 0.02 J/m², in 0 of 40 bare films that keep their phase. The largest gain was 0.00 J/m², or 0% of their mean surface energy. The records give the forms so found, but a film with no such start may have missed as much."], "members": [{"member": "at -2% biaxial strain", "note": "It lies on another cut of the crystal than the one that breaks the fewest bonds, on which it ended higher or left its phase. Like films may lie on either cut, and a difference between them can be mainly due to that.", "r²SCAN+rVV10": 1.679, "r²SCAN": 1.436, "PBEsol": 1.29, "LDA": 1.505, "one-shot HSE06": 1.231}, {"member": "at its crystal's own lattice", "note": "It lies on another cut of the crystal than the one that breaks the fewest bonds, on which it ended higher or left its phase. Like films may lie on either cut, and a difference between them can be mainly due to that.", "r²SCAN+rVV10": 1.593, "r²SCAN": 1.36, "PBEsol": 1.231, "LDA": 1.448, "one-shot HSE06": 1.168}, {"member": "at +2% biaxial strain", "note": "It lies on another cut of the crystal than the one that breaks the fewest bonds, on which it ended higher or left its phase. Like films may lie on either cut, and a difference between them can be mainly due to that.", "r²SCAN+rVV10": 1.538, "r²SCAN": 1.314, "PBEsol": 1.201, "LDA": 1.409, "one-shot HSE06": 1.131}, {"member": "with its lattice free", "note": "It lies on another cut of the crystal than the one that breaks the fewest bonds, on which it ended higher or left its phase. Like films may lie on either cut, and a difference between them can be mainly due to that.", "r²SCAN+rVV10": 1.527, "r²SCAN": 1.292, "PBEsol": 1.159, "LDA": 1.384, "one-shot HSE06": 1.094}], "agreement": {"margin": 0.02, "all methods": {"on_each_member's_sign": {"agree": 4, "disagree": 0}, "on_each_pair's_order": {"agree": 5, "disagree": 0, "too_close_to_tell": 1}}, "r²SCAN against r²SCAN+rVV10": {"on_each_member's_sign": {"agree": 4, "disagree": 0}, "on_each_pair's_order": {"agree": 5, "disagree": 0, "too_close_to_tell": 1}, "mean_difference": -0.234, "mean_absolute_difference_as_percent_of_the_mean_size": 14.8, "mean_absolute_difference_in_changes_between_members_as_percent_of_their_mean_size": 11.5}, "PBEsol against r²SCAN+rVV10": {"on_each_member's_sign": {"agree": 4, "disagree": 0}, "on_each_pair's_order": {"agree": 5, "disagree": 0, "too_close_to_tell": 1}, "mean_difference": -0.364, "mean_absolute_difference_as_percent_of_the_mean_size": 23.0, "mean_absolute_difference_in_changes_between_members_as_percent_of_their_mean_size": 31.7}, "LDA against r²SCAN+rVV10": {"on_each_member's_sign": {"agree": 4, "disagree": 0}, "on_each_pair's_order": {"agree": 5, "disagree": 0, "too_close_to_tell": 1}, "mean_difference": -0.148, "mean_absolute_difference_as_percent_of_the_mean_size": 9.3, "mean_absolute_difference_in_changes_between_members_as_percent_of_their_mean_size": 26.8}, "one-shot HSE06 against r²SCAN+rVV10": {"on_each_member's_sign": {"agree": 4, "disagree": 0}, "on_each_pair's_order": {"agree": 5, "disagree": 0, "too_close_to_tell": 1}, "mean_difference": -0.428, "mean_absolute_difference_as_percent_of_the_mean_size": 27.0, "mean_absolute_difference_in_changes_between_members_as_percent_of_their_mean_size": 25.6}}}, {"quantity": "the film's energy over the compound's usual crystal, in meV per cation", "methods_and_checks": ["Single points, in VASP unless another code is named, on r²SCAN+rVV10 structures that the learned potential PET-MAD searched, at 0 K with static nuclei. One-shot HSE06 is HSE06's energy and levels on r²SCAN+rVV10's orbitals, without self-consistency. r²SCAN+rVV10's bare surface energies, as means over Wulff shapes, against 17 measured on oxides, nearly all by calorimetry on powders: 28% off on average (our mark is 25%), and 7 are too large in size; the changes between them are 79% off (mark 50%), and 37 of 49 go the right way. This missed our marks. The measurements disagree too: monoclinic ZrO2 has 3.45 J/m² by its heat of solution (Radha et al., 2009), and 1.93 by that of adsorbing water (Drazin and Castro, 2015). r²SCAN+rVV10's shifts of the outer atoms, against 18 from diffraction on TiO2, Al2O3, MgO and ZnO: 64% off on average (our mark is 40%), and 12 are too large in size; 16 of 18 have the right sign. This missed our marks. A search with twice the effort, from another seed, found a lower form, by over 0.02 J/m², in 0 of 40 bare films that keep their phase. The largest gain was 0.00 J/m², or 0% of their mean surface energy. The records give the forms so found, but a film with no such start may have missed as much."], "members": [{"member": "at -2% biaxial strain", "note": "It lies on another cut of the crystal than the one that breaks the fewest bonds, on which it ended higher or left its phase. Like films may lie on either cut, and a difference between them can be mainly due to that.", "r²SCAN+rVV10": 333.1, "r²SCAN": 295.3, "PBEsol": 266.2, "LDA": 285.7, "one-shot HSE06": 256.7}, {"member": "at its crystal's own lattice", "note": "It lies on another cut of the crystal than the one that breaks the fewest bonds, on which it ended higher or left its phase. Like films may lie on either cut, and a difference between them can be mainly due to that.", "r²SCAN+rVV10": 308.7, "r²SCAN": 263.4, "PBEsol": 238.6, "LDA": 280.5, "one-shot HSE06": 226.4}, {"member": "at +2% biaxial strain", "note": "It lies on another cut of the crystal than the one that breaks the fewest bonds, on which it ended higher or left its phase. Like films may lie on either cut, and a difference between them can be mainly due to that.", "r²SCAN+rVV10": 335.1, "r²SCAN": 282.4, "PBEsol": 258.4, "LDA": 323.4, "one-shot HSE06": 247.5}, {"member": "with its lattice free", "note": "It lies on another cut of the crystal than the one that breaks the fewest bonds, on which it ended higher or left its phase. Like films may lie on either cut, and a difference between them can be mainly due to that.", "r²SCAN+rVV10": 295.8, "r²SCAN": 250.3, "PBEsol": 224.6, "LDA": 268.2, "one-shot HSE06": 211.9}], "agreement": {"margin": 3.0, "all methods": {"on_each_member's_sign": {"agree": 4, "disagree": 0}, "on_each_pair's_order": {"agree": 5, "disagree": 1}}, "r²SCAN against r²SCAN+rVV10": {"on_each_member's_sign": {"agree": 4, "disagree": 0}, "on_each_pair's_order": {"agree": 5, "disagree": 0, "too_close_to_tell": 1}, "mean_difference": -45.3, "mean_absolute_difference_as_percent_of_the_mean_size": 14.2, "mean_absolute_difference_in_changes_between_members_as_percent_of_their_mean_size": 31.6}, "PBEsol against r²SCAN+rVV10": {"on_each_member's_sign": {"agree": 4, "disagree": 0}, "on_each_pair's_order": {"agree": 5, "disagree": 0, "too_close_to_tell": 1}, "mean_difference": -71.2, "mean_absolute_difference_as_percent_of_the_mean_size": 22.4, "mean_absolute_difference_in_changes_between_members_as_percent_of_their_mean_size": 21.4}, "LDA against r²SCAN+rVV10": {"on_each_member's_sign": {"agree": 4, "disagree": 0}, "on_each_pair's_order": {"agree": 5, "disagree": 0, "too_close_to_tell": 1}, "mean_difference": -28.7, "mean_absolute_difference_as_percent_of_the_mean_size": 9.0, "mean_absolute_difference_in_changes_between_members_as_percent_of_their_mean_size": 75.7}, "one-shot HSE06 against r²SCAN+rVV10": {"on_each_member's_sign": {"agree": 4, "disagree": 0}, "on_each_pair's_order": {"agree": 5, "disagree": 0, "too_close_to_tell": 1}, "mean_difference": -82.6, "mean_absolute_difference_as_percent_of_the_mean_size": 25.9, "mean_absolute_difference_in_changes_between_members_as_percent_of_their_mean_size": 24.7}}}, {"quantity": "the film's gap, in eV", "methods_and_checks": ["Single points, in VASP unless another code is named, on r²SCAN+rVV10 structures that the learned potential PET-MAD searched, at 0 K with static nuclei. One-shot HSE06 is HSE06's energy and levels on r²SCAN+rVV10's orbitals, without self-consistency. The crystals' ionisation energies in HSE06, one-shot or self-consistent, against 9 from photoemission on oxides and GaN: 7% off on average (our mark is 10%), and 3 are too large in size; the changes between them are 71% off (mark 50%), and 24 of 27 go the right way. This missed our marks. A search with twice the effort, from another seed, found a lower form, by over 0.02 J/m², in 0 of 40 bare films that keep their phase. The largest gain was 0.00 J/m², or 0% of their mean surface energy. The records give the forms so found, but a film with no such start may have missed as much. One-shot gaps are wider than self-consistent ones by 10% in TiO2, 32% in CeO2, and within 5% of them in our other compounds that had both."], "members": [{"member": "at -2% biaxial strain", "note": "It lies on another cut of the crystal than the one that breaks the fewest bonds, on which it ended higher or left its phase. Like films may lie on either cut, and a difference between them can be mainly due to that.", "r²SCAN+rVV10": 1.77, "one-shot HSE06": 2.96}, {"member": "at its crystal's own lattice", "note": "It lies on another cut of the crystal than the one that breaks the fewest bonds, on which it ended higher or left its phase. Like films may lie on either cut, and a difference between them can be mainly due to that.", "r²SCAN+rVV10": 1.65, "one-shot HSE06": 2.83}, {"member": "at +2% biaxial strain", "note": "It lies on another cut of the crystal than the one that breaks the fewest bonds, on which it ended higher or left its phase. Like films may lie on either cut, and a difference between them can be mainly due to that.", "r²SCAN+rVV10": 1.46, "one-shot HSE06": 2.63}, {"member": "with its lattice free", "note": "It lies on another cut of the crystal than the one that breaks the fewest bonds, on which it ended higher or left its phase. Like films may lie on either cut, and a difference between them can be mainly due to that.", "r²SCAN+rVV10": 1.77, "one-shot HSE06": 2.96}], "agreement": {"margin": 0.05, "one-shot HSE06 against r²SCAN+rVV10": {"on_each_member's_sign": {"agree": 4, "disagree": 0}, "on_each_pair's_order": {"agree": 5, "disagree": 0, "too_close_to_tell": 1}, "mean_difference": 1.18, "mean_absolute_difference_as_percent_of_the_mean_size": 71.1, "mean_absolute_difference_in_changes_between_members_as_percent_of_their_mean_size": 6.7}}}, {"quantity": "the crystal's ionisation energy through the film's faces, as their mean, in eV", "methods_and_checks": ["Single points, in VASP unless another code is named, on r²SCAN+rVV10 structures that the learned potential PET-MAD searched, at 0 K with static nuclei. One-shot HSE06 is HSE06's energy and levels on r²SCAN+rVV10's orbitals, without self-consistency. The crystals' ionisation energies in HSE06, one-shot or self-consistent, against 9 from photoemission on oxides and GaN: 7% off on average (our mark is 10%), and 3 are too large in size; the changes between them are 71% off (mark 50%), and 24 of 27 go the right way. This missed our marks. A search with twice the effort, from another seed, found a lower form, by over 0.02 J/m², in 0 of 40 bare films that keep their phase. The largest gain was 0.00 J/m², or 0% of their mean surface energy. The records give the forms so found, but a film with no such start may have missed as much. One-shot gaps are wider than self-consistent ones by 10% in TiO2, 32% in CeO2, and within 5% of them in our other compounds that had both."], "members": [{"member": "at -2% biaxial strain", "note": "It lies on another cut of the crystal than the one that breaks the fewest bonds, on which it ended higher or left its phase. Like films may lie on either cut, and a difference between them can be mainly due to that.", "r²SCAN+rVV10": 8.61, "one-shot HSE06": 9.44}, {"member": "at its crystal's own lattice", "note": "It lies on another cut of the crystal than the one that breaks the fewest bonds, on which it ended higher or left its phase. Like films may lie on either cut, and a difference between them can be mainly due to that.", "r²SCAN+rVV10": 8.47, "one-shot HSE06": 9.32}, {"member": "at +2% biaxial strain", "note": "It lies on another cut of the crystal than the one that breaks the fewest bonds, on which it ended higher or left its phase. Like films may lie on either cut, and a difference between them can be mainly due to that.", "r²SCAN+rVV10": 8.29, "one-shot HSE06": 9.12}, {"member": "with its lattice free", "note": "It lies on another cut of the crystal than the one that breaks the fewest bonds, on which it ended higher or left its phase. Like films may lie on either cut, and a difference between them can be mainly due to that.", "r²SCAN+rVV10": 8.59, "one-shot HSE06": 9.43}], "agreement": {"margin": 0.05, "one-shot HSE06 against r²SCAN+rVV10": {"on_each_member's_sign": {"agree": 4, "disagree": 0}, "on_each_pair's_order": {"agree": 5, "disagree": 0, "too_close_to_tell": 1}, "mean_difference": 0.837, "mean_absolute_difference_as_percent_of_the_mean_size": 9.9, "mean_absolute_difference_in_changes_between_members_as_percent_of_their_mean_size": 6.5}}}, {"quantity": "the mean surface stress, in N/m", "methods_and_checks": ["Single points, in VASP unless another code is named, on r²SCAN+rVV10 structures that the learned potential PET-MAD searched, at 0 K with static nuclei. One-shot HSE06 is HSE06's energy and levels on r²SCAN+rVV10's orbitals, without self-consistency. It hasn't been checked against measurements. A search with twice the effort, from another seed, found a lower form, by over 0.02 J/m², in 0 of 40 bare films that keep their phase. The largest gain was 0.00 J/m², or 0% of their mean surface energy. The records give the forms so found, but a film with no such start may have missed as much."], "members": [{"member": "at -2% biaxial strain", "note": "It lies on another cut of the crystal than the one that breaks the fewest bonds, on which it ended higher or left its phase. Like films may lie on either cut, and a difference between them can be mainly due to that.", "r²SCAN+rVV10": -1.13}, {"member": "at its crystal's own lattice", "note": "It lies on another cut of the crystal than the one that breaks the fewest bonds, on which it ended higher or left its phase. Like films may lie on either cut, and a difference between them can be mainly due to that.", "r²SCAN+rVV10": -0.07}, {"member": "at +2% biaxial strain", "note": "It lies on another cut of the crystal than the one that breaks the fewest bonds, on which it ended higher or left its phase. Like films may lie on either cut, and a difference between them can be mainly due to that.", "r²SCAN+rVV10": 0.2}]}]}